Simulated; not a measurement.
{"formula": "CuRuF5", "space_group": "Imm2", "property": "orbital make-up of the electronic states", "method": {"name": "r²SCAN, with Löwdin's projections of the states", "program": "our DFT code", "known_error": "In our tests on 61 crystals, our DFT code and VASP agreed within 0.05 eV on a centre and 1 point on a share nine times in ten, but another choice of orbitals often changes a share by 10 to 60% of itself, and typically moves a centre by 0.1 eV, or by 0.3 for an early metal's d and 0.7 for a metal's p."}, "notes": ["Our DFT code projects the states on free atoms' orbitals, made orthogonal by Löwdin's method, and our own script averages over energy, so counts and shares are approximate.", "A shell's centre is the mean energy of the middle 80% of its filled states, over all its element's atoms, and its marks are the means around their 10% and 90% points. Its count includes its share of the bonds, so a formally empty shell has one too.", "What a shell has below the lowest energy that is counted, as in the 2s bands of N, O and F, is left out, so its count can be short.", "Energies are from the Fermi level, and states are counted down to −12 eV. A shell may have gaps between its marks, so its centre is a mean and needn't be a level. Weight in a distant band can pull a mark far out, and the centre too.", "Densities of states are of both spins, and are converged to about 5%, except beside narrow peaks and in dips. Those at the Fermi level are averaged over about 0.1 eV, so beside a steep edge they take in its tail.", "The rest of the states lies in shells that aren't named, such as most elements' outer s, or in no orbital, as between the atoms. Most metals' empty p shells aren't projected on, so their neighbours' counts and shares take in part of that weight.", "The remaining notes are on the crystal's structure and ground state.", "Without a U, r²SCAN can turn an insulating oxide or halide with moments into a metal.", "r²SCAN can give a metal moments that are too large, or that the real one lacks, and can choose the wrong order."], "caution": "The crystal's structure or ground state is in some doubt; see the notes after the results.", "values": {"filled_shells": {"Cu 3d": {"electrons_per_atom": 9.4, "centre_eV": -1.52, "lower_mark_eV": -3.5, "upper_mark_eV": -0.8}, "Ru 4d": {"electrons_per_atom": 5.8, "centre_eV": -3.43, "lower_mark_eV": -8.0, "upper_mark_eV": -0.5}, "F 2p": {"electrons_per_atom": 5.6, "centre_eV": -5.76, "lower_mark_eV": -7.8, "upper_mark_eV": -3.7}}, "states_at_the_fermi_level_per_eV_per_atom": 0.38, "mean_states_per_eV_per_atom_in_ranges_from_the_fermi_level": {"−1.5 to 0 eV": 0.77, "−0.3 to 0 eV": 0.41, "0 to 0.3 eV": 0.35, "0 to 1.5 eV": 0.24}, "shares_at_the_fermi_level_percent": {"Ru 4d": 42, "Cu 3d": 37, "F 2p": 17, "the rest": 4}, "states_at_the_fermi_level_per_eV_per_atom_of_its_element": {"Cu 3d": 0.98, "Ru 4d": 1.13, "F 2p": 0.09}}, "structure": {"cell": {"a": 6.435, "b": 7.603, "c": 3.934}, "sites": [["Cu", "2a", 0, 0, 0], ["Ru", "2b", 0, 0.5, 0.0635], ["F", "2b", 0, 0.5, 0.5636], ["F", "4c", 0.199, 0, 0.5611], ["F", "4d", 0, 0.2446, 0.0835]], "relaxed_in": "r²SCAN", "starting_structure": "a calculated one from the Alexandria database"}, "ground_state": {"method": "r²SCAN", "program": "our DFT code", "energy_above_hull_meV_per_atom": 90, "magnetic_order": "ferromagnetic"}, "notes_on_the_results": {"notes": ["Within 1.5 eV of the Fermi level the density of states, per eV and atom and averaged over about 0.1 eV, is highest (1.87) at the lower end of that range. Within 1.5 eV of the Fermi level it is lowest (0.040) at +1.05 eV.", "The remaining notes are on the crystal's structure and ground state.", "The ground state leaves out spin–orbit coupling, which is strong on Ru, and can change or remove the moments, and with them the order and any gap."]}, "run_times": {"this_property": ["Our DFT code, r²SCAN single point with density of states (7 atoms, 10×10×10 k-mesh, 19×19×19 k-mesh for the density of states, spin-polarised): 1.7 min on 16 vCPUs (AMD EPYC)."]}}